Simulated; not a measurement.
{"formula": "NaBaSb", "space_group": "P-62m", "property": "effective masses", "method": {"name": "r²SCAN+rVV10 without spin–orbit coupling or phonons, as the bare bands' conductivity masses, averaged over each edge's carriers at 300 K", "program": "The DFT code and BoltzTraP2 26.3.1", "known_error": "In our tests against HSE06 with spin–orbit coupling, r²SCAN's mean masses were 8% off for the electrons of 12 semiconductors and 13% off for the holes of nine, which were mostly too light."}, "notes": ["A carrier's mass is the harmonic mean over directions.", "The distance to the next band is the least at one k-point, among the states within 0.1 eV of the edge.", "Spin–orbit coupling on its heavy atoms can change the masses markedly.", "The remaining notes are on the crystal's structure and ground state.", "Without spin–orbit coupling, a narrow gap in r²SCAN+rVV10 of a compound of Sb, Te, Hg or Tl can be too wide as well as too narrow."], "caution": "The crystal's structure or ground state is in some doubt; see the notes after the results.", "values": {"electron_mass_mₑ": 0.37, "electron_masses_by_direction_mₑ": {"in the ab plane": 0.85, "along c": 0.17}, "electron_density_of_states_mass_mₑ": 0.46, "effective_density_of_conduction_states_at_300_K_per_cm3": 7.8e+18, "conduction_bottom_at": "Γ", "distance_to_the_next_conduction_band_eV": 0.47, "hole_mass_mₑ": 0.36, "hole_masses_by_direction_mₑ": {"in the ab plane": 0.89, "along c": 0.16}, "hole_density_of_states_mass_mₑ": 0.46, "effective_density_of_valence_states_at_300_K_per_cm3": 7.9e+18, "valence_top_at": "Γ", "distance_to_the_next_valence_band_eV": 0.18}, "structure": {"cell": {"a": 8.478, "c": 5.047}, "sites": [["Na", "3f", 0.2405, 0, 0], ["Ba", "3g", 0.5817, 0, 0.5], ["Sb", "1b", 0, 0, 0.5], ["Sb", "2c", "1/3", "2/3", 0]], "relaxed_in": "r²SCAN+rVV10", "starting_structure": "a calculated one from the Open Quantum Materials Database"}, "ground_state": {"method": "r²SCAN+rVV10", "program": "dft", "energy_above_hull_meV_per_atom": 0, "magnetic_order": "none"}, "notes_on_the_results": {"notes": ["The remaining notes are on the crystal's structure and ground state.", "Only estimates put some other structures of this formula higher, so one may still be lower. They rest partly on a stored DFT result in the DFT code's r²SCAN, shifted by a fit to the scale of the DFT code's r²SCAN+rVV10, and partly on a structure that a learned potential relaxed, and DFT didn't."]}, "run_times": {"this_property": ["r²SCAN+rVV10 single point with band energies (9 atoms, 45 k-points, bands at 25 k-points): 23 s on 4 vCPUs (Intel Xeon).", "r²SCAN+rVV10 single point with band energies, 5 runs (9 atoms, 45 k-points): from 8 s (bands at 60 k-points) to 23 s (bands at 320 k-points) on 16 vCPUs (Intel Xeon), summing to 81 s.", "BoltzTraP2, band interpolation and Boltzmann transport (9 atoms, 5 bands, 188 irreducible k-points): 7 s on 4 vCPUs (AMD EPYC).", "Together these used 24 vCPU-minutes."]}}